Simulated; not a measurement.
{"formula": "KI", "space_group": "Pm-3m", "property": "infrared spectrum", "method": {"name": "r²SCAN+rVV10, from the harmonic vibrations at Γ and the Born charges, with the response to a field in r²SCAN", "program": "dft", "known_error": "In our tests of r²SCAN on 200 measured infrared and Raman lines of 41 crystals, half of the frequencies were within 1.6% and nine in ten within 7%, soft ones worst, but no intensity was compared with a measurement."}, "notes": ["By symmetry, the optical modes are T1u, seen in infrared spectra alone.", "The lines are at their harmonic, transverse frequencies. Stability away from Γ wasn't calculated. Intensities are areas, averaged over directions and for a mole of the formula as it's written. A relative one has the largest as 100. Only the main shares of the kinetic energy are given.", "The values leave out spin–orbit coupling.", "The remaining notes are on the crystal's structure and ground state.", "A real form can lie above another if it is made at high pressure or temperature. DFT can also misrank two forms, as r²SCAN puts rutile above anatase, and hcp Co above bcc.", "The gap of a halide in r²SCAN+rVV10 is typically 25 to 35% too narrow, by our tests."], "values": {"infrared_active_lines": 1, "strongest_line_cm-1": 85, "its_intensity_km_per_mol": 144, "total_intensity_km_per_mol": 144, "highest_polar_longitudinal_frequency_cm-1": 132, "lines": [{"frequency_cm-1": 85, "symmetry": "T1u", "relative_intensity": 100, "raman_active": false, "kinetic_energy": "K 76%, I 24%"}]}, "measured": ["Measured on KI (Fm-3m): zone-centre LO phonon 138 cm⁻¹ (derived from TO frequency and measured dielectric constants, Lyddane-Sachs-Teller relation).", "Measured on KI (rock-salt, Fm-3m): zone-centre LO phonon 139 cm⁻¹ (single crystal, from assignment of second-order Raman spectra).", "Measured on KI (cubic, Fm-3m): zone-centre LO phonon 139 cm⁻¹."], "structure": {"cell": {"a": 4.238}, "sites": [["K", "1a", 0, 0, 0], ["I", "1b", 0.5, 0.5, 0.5]], "relaxed_in": "r²SCAN+rVV10", "starting_structure": "a calculated one from the Materials Project"}, "ground_state": {"method": "r²SCAN+rVV10", "program": "dft", "energy_above_hull_meV_per_atom": 41, "magnetic_order": "none"}, "notes_on_the_results": {"notes": ["The Born charges, as means over directions and each element's atoms, are 1.21 for K and −1.21 for I. A flat surface's strongest phonon polariton, at which the permittivity is −1, lies at 122 cm⁻¹.", "The remaining notes are on the crystal's structure and ground state.", "The crystal lies 41 meV per atom above another structure of this formula, a measured one (COD 9008654) in space group Fm-3m."]}, "run_times": {"this_property": ["r²SCAN+rVV10 finite-difference Γ-point phonons with their ground state (2 atoms, 108 k-points): 10 s on 4 vCPUs (Intel Xeon).", "r²SCAN DFPT permittivity and Born charges with their ground state (2 atoms, 108 k-points, further k-points of its own for the field's response): 10 s on 4 vCPUs (Intel Xeon).", "Together these used 80 vCPU-seconds."]}}